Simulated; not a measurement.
{"formula": "NH4MgBr3", "space_group": "P6_3", "property": "effective masses", "method": {"name": "r²SCAN+rVV10 without spin–orbit coupling or phonons, as the bare bands' conductivity masses, averaged over each edge's carriers at 300 K", "program": "The DFT code and BoltzTraP2 26.3.1", "known_error": "In our tests against HSE06 with spin–orbit coupling, r²SCAN's mean masses were 8% off for the electrons of 12 semiconductors and 13% off for the holes of nine, which were mostly too light."}, "notes": ["A carrier's mass is the harmonic mean over directions.", "The distance to the next band is the least at one k-point, among the states within 0.1 eV of the edge.", "The remaining notes are on the crystal's structure and ground state.", "The gap in r²SCAN+rVV10 is typically 20 to 30% too narrow, by our tests."], "caution": "The crystal's structure or ground state is in some doubt; see the notes after the results.", "structure": {"cell": {"a": 7.41, "c": 6.5}, "sites": [["N", "2b", "1/3", "2/3", 0], ["H", "2b", "1/3", "2/3", 0.1576], ["H", "6c", 0.201, 0.6664, 0.9503], ["Mg", "2a", 0, 0, 0.1861], ["Br", "6c", 0.1202, 0.3251, 0.4349]], "relaxed_in": "r²SCAN+rVV10", "starting_structure": "a calculated one from the Alexandria database"}, "values": {"electron_mass_mₑ": 0.33, "electron_masses_by_direction_mₑ": {"in the ab plane": 0.33, "along c": 0.34}, "electron_density_of_states_mass_mₑ": 0.33, "effective_density_of_conduction_states_at_300_K_per_cm3": 4.7e+18, "conduction_bottom_at": "Γ", "distance_to_the_next_conduction_band_eV": 0.9, "hole_mass_mₑ": 2.9, "hole_masses_by_direction_mₑ": {"in the ab plane": 2.7, "along c": 3.3}, "hole_density_of_states_mass_mₑ": 8.1, "effective_density_of_valence_states_at_300_K_per_cm3": 5.8e+20, "valence_top_at": "M", "distance_to_the_next_valence_band_eV": 0.0}, "ground_state": {"method": "r²SCAN+rVV10", "program": "dft", "energy_above_hull_meV_per_atom": 8, "magnetic_order": "none"}, "notes_on_the_results": {"notes": ["The valence band comes within 0.02 eV of its top at Γ too.", "The remaining notes are on the crystal's structure and ground state.", "The crystal's relaxation moved far from the starting structure."]}, "run_times": {"this_property": ["r²SCAN+rVV10 single point with band energies, 5 runs (18 atoms, 36 k-points): from 8 s (bands at 110 k-points) to 27 s (bands at 320 k-points) on 16 vCPUs, summing to 80 s.", "BoltzTraP2, band interpolation and Boltzmann transport (18 atoms, 7 bands, 300 irreducible k-points): 6 s on 4 vCPUs (AMD EPYC).", "Together these used 22 vCPU-minutes."]}}